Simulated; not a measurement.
{"formula": "K2NaBiF6", "space_group": "P2_1/c", "property": "spin–orbit splittings at the band edges", "method": {"name": "r²SCAN with spin–orbit coupling", "program": "dft", "known_error": "In our tests on 11 semiconductors with no atom heavier than tellurium, r²SCAN's split-off energies were typically 5% under the measured ones (in Carrier and Wei, arXiv:cond-mat/0403409), while its gaps are usually too narrow, and its spin splittings have had only one test against measurement (Sakano et al., arXiv:1205.3005)."}, "notes": ["The bands, and so the gap, were made self-consistent with spin–orbit coupling, with no atom moved.", "The crystal has an inversion, which with time reversal keeps every level twofold, so no band's spins are split.", "Coordinates of k are in the reciprocal axes of the conventional cell.", "The remaining notes are on the crystal's structure and ground state.", "Without spin–orbit coupling, the gap in r²SCAN of a compound of Pb, Bi or Po can be far wider than the real one, as it is in PbTe and Bi₂Te₃.", "With spin–orbit coupling a gap in r²SCAN is usually too narrow, so it needn't be nearer the real one than the gap without."], "structure": {"cell": {"a": 6.162, "b": 6.329, "c": 10.635, "beta": 124.59}, "sites": [["K", "4e", 0.2325, 0.0501, 0.7478], ["Na", "2a", 0, 0, 0], ["Bi", "2d", 0.5, 0, 0.5], ["F", "4e", 0.159, 0.2041, 0.4522], ["F", "4e", 0.2449, 0.7111, 0.4474], ["F", "4e", 0.3461, 0.0354, 0.251]], "relaxed_in": "r²SCAN", "starting_structure": "a calculated one from the Alexandria database"}, "values": {"r²SCAN_gap_without_the_coupling_eV": 5.53, "r²SCAN_gap_with_the_coupling_eV": 4.59, "valence_top_at": "zone-boundary point k = (0.5, 0.5, 0)", "conduction_bottom_at": "zone-boundary point k = (0, 0.5, 0.5)", "valence_spin_splitting_meV": 0, "valence_spin_splitting_coefficient_α_eV_Å": 0, "conduction_spin_splitting_meV": 0, "conduction_spin_splitting_coefficient_α_eV_Å": 0}, "ground_state": {"method": "r²SCAN", "program": "dft", "energy_above_hull_meV_per_atom": 26, "magnetic_order": "none"}, "notes_on_the_results": {"notes": ["Without the coupling, neither edge is a threefold level that lies clear of the other bands, so no split-off energy is given."]}, "run_times": {"this_property": ["r²SCAN+SOC single point with band energies (20 atoms, 36 k-points, with a search for the band edges over many further k-points): 35 s on 16 vCPUs (Intel Xeon)."]}}